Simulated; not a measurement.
{"formula": "ScMnFeB2", "space_group": "I-4m2", "property": "altermagnetism and spin splitting", "method": {"name": "r²SCAN", "program": "dft", "known_error": "Its classing of a given order agreed with a second analysis for all 137 antiferromagnets in our tests, so it is as sure as the calculated order and structure."}, "notes": ["In the calculated order, spins are parallel out to 3.41 Å, and opposed in all of the Fe–Mn pairs at 4.56 Å and in none of the Fe–Fe pairs at 4.83 Å. The real crystal's pattern can be another.", "The remaining notes are on the crystal's structure and ground state.", "r²SCAN puts the magnetic metals Cr, Fe and Co too low in energy beside many of their compounds, so one that has been made can seem unstable, most of all where that element is among its competing phases.", "r²SCAN can give a metal moments that are too large, or that the real one lacks, and can choose the wrong order."], "structure": {"cell": {"a": 3.413, "c": 9.125}, "sites": [["Sc", "2a", 0, 0, 0], ["Mn", "2c", 0, 0.5, 0.25], ["Fe", "2d", 0, 0.5, 0.75], ["B", "4e", 0, 0, 0.3992]], "relaxed_in": "r²SCAN", "starting_structure": "a calculated one from the Alexandria database"}, "values": {"is_altermagnet": false, "largest_spin_moment_within_a_sphere_μB": 2.14}, "ground_state": {"method": "r²SCAN", "program": "dft", "energy_above_hull_meV_per_atom": 66, "magnetic_order": "antiferromagnetic"}, "notes_on_the_results": {"notes": ["It isn't an altermagnet, since a translation takes one spin's atoms to the other's, which makes the two spins' bands the same at every k-point. None of the orders that were searched is one."]}}